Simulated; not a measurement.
{"formula": "PbMoO4", "space_group": "I4_1/a", "property": "a first look at the mean thermal expansion and, from orthorhombic up, each axis's", "method": {"name": "quasi-harmonic phonons in a learned potential, starting from the crystal as relaxed in r²SCAN", "program": "the learned potential PET-MAD", "settings": {"potential": "PET-MAD"}, "run_in": "PET-MAD", "by_quantity": ["bulk modulus: PET-MAD, Reuss's bound at 300 K, on a structure that the potential relaxed and DFT didn't", "Grüneisen parameter: PET-MAD, quasi-harmonic to first order, on a structure that the potential relaxed and DFT didn't, at 300 K", "heat capacity: PET-MAD, quasi-harmonic to first order, at constant pressure, on a structure that the potential relaxed and DFT didn't, at 300 K", "linear thermal expansion: PET-MAD, quasi-harmonic to first order, on a structure that the potential relaxed and DFT didn't, at 300 K; a mean over directions"], "in_general": "The potential, not DFT, relaxes the crystal, whose phonons are calculated with it pulled and pushed. Grüneisen's relation gives the expansion, at the volume of 0 K. A potential's phonons can change erratically with strain. Which axis expands most is often wrong. The potential gives the forces and stresses. Our own scripts relax the crystal and take its compliance and force constants by finite differences, phonopy interpolates those, and the scripts sum over the modes.", "caveats": ["This first-order formula was chosen here over the full quasi-harmonic one because it matched measured expansions better, and this crystal may have been among those compared."]}, "caution": "Some of these results are doubtful; see the notes after them.", "structure": {"origin_choice": 2, "cell": {"a": 5.455, "c": 12.067}, "sites": [["Pb", "4a", 0, 0.25, 0.125], ["Mo", "4b", 0, 0.25, 0.625], ["O", "16f", 0.1385, 0.0165, 0.7063]], "relaxed_in": "r²SCAN", "starting_structure": "a measured one from the Crystallography Open Database"}, "values": {"mean_linear_thermal_expansion_at_300_K_by_a_learned_potential_in_10⁻⁶/K": 24.9, "mean_linear_thermal_expansion_from_300_to_1000_K_by_a_learned_potential_in_10⁻⁶/K": null, "mean_Grüneisen_parameter_at_300_K_by_a_learned_potential": 2.4, "thermal_pressure_coefficient_at_300_K_by_a_learned_potential_in_MPa/K": 5.28, "Reuss_bulk_modulus_at_300_K_by_a_learned_potential_in_GPa": "65.3 (and 72.8 at 0 K without vibrations)", "heat_capacity_at_constant_pressure_at_300_K_by_a_learned_potential_in_J/(K·mol_of_atoms)": 20.9, "thermal_expansion_along_a_at_300_K_by_a_learned_potential_in_10⁻⁶/K": 13.3, "thermal_expansion_along_b_at_300_K_by_a_learned_potential_in_10⁻⁶/K": 13.3, "thermal_expansion_along_c_at_300_K_by_a_learned_potential_in_10⁻⁶/K": 48.2}, "notes_on_the_results": {"notes": ["Thermal expansion, quasi-harmonic to first order, in the learned potential PET-MAD, which learned r²SCAN. The potential itself relaxed the crystal, to 14.92 Å³ per atom, and every value here is for that structure, which DFT didn't relax. The phonons are on a dense mesh, with the crystal pulled and pushed a little. The axes are those of its cell in I4_1/a, with a = 5.45 and c = 12.05 Å. The values along them are very unsure: the length of our pulls alone can part two equivalent directions by 10 × 10⁻⁶/K, as it did when hcp Zr was treated as orthorhombic. It leaves out electrons, spins, defects, melting and other changes of phase, and any anharmonicity beyond the modes' shift with strain.", "At 300 K the mean linear coefficient is 24.9 × 10⁻⁶/K: 13.3 across c and 48.2 along c. The mean coefficient is 20.6 at 100 K, 23.8 at 200 K and 25.4 at 400 K. By 500 K its length along an axis has changed by over 1.7%, beyond which this first-order theory isn't trusted. At face value, and if the crystal stays solid, it gives an average of 25.9 from 300 to 1000 K, which isn't counted as a result. The modes and the stiffness are kept as at 0 K, so a real crystal's coefficient usually rises further when hot.", "At 300 K the coefficient is the mean Grüneisen parameter, 2.40, times the heat capacity, 2.20 J/(K cm³), over three times the bulk modulus, 70.6 GPa by Reuss's bound, all at the volume that zero-point motion gives at 0 K. The first two multiply to the thermal pressure coefficient, by which the pressure rises at fixed volume: 5.28 MPa/K.", "The lowest third of the modes, at 74 cm⁻¹ on average and with 49% of their kinetic energy on Pb, have a Grüneisen parameter of 4.39, and add 18.8 × 10⁻⁶/K to the mean coefficient. For the middle third (230 cm⁻¹, 91% on O) those are 1.24 and 4.8, and for the highest (633 cm⁻¹, 87% on O) 0.57 and 1.2.", "If the cell were held, the thermal pressure would grow by 4.79 across c and 5.86 along c, in MPa/K. The compliances that turn that into strain, at the volume of 0 K, are S₁₁ + S₁₂ = 8.62, S₁₃ = −4.78 and S₃₃ = 16.0 per TPa.", "Zero-point motion changes the static crystal's volume by +0.74%, and warming to 300 K by a further +1.81%. That takes the bulk modulus from the static crystal's 72.8 GPa to 65.3. The heat capacity at 300 K is 19.9 J/(K·mol of atoms) at constant volume, and 20.9 at constant pressure."], "on_the_method": {"caveats": ["The phonons are on a dense mesh, with the crystal pulled and pushed a little. The axes are those of its cell in I4_1/a, with a = 5.45 and c = 12.05 Å. The values along them are very unsure: the length of our pulls alone can part two equivalent directions by 10 × 10⁻⁶/K, as it did when hcp Zr was treated as orthorhombic. It leaves out electrons, spins, defects, melting and other changes of phase, and any anharmonicity beyond the modes' shift with strain."]}}, "run_times": {"this_calculation": ["The learned potential PET-MAD, relaxation (12 atoms): 13 s on 4 vCPUs (AMD EPYC).", "The learned potential PET-MAD, relaxation, and quasi-harmonic phonons in supercells (12-atom unit cell): 1.9 min on 4 vCPUs (AMD EPYC).", "Together these used 8.5 vCPU-minutes."]}}